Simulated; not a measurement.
{"material": "amorphous Al₀.₇Ti₀.₃O₁.₆₅ on Ge", "family": "amorphous insulators on silicon, germanium and other cubic channels", "design": {"channel": "Ge", "host": "Al", "guest": "Ti", "share": 0.3, "nitrogen": 0}, "what": "one cell of amorphous Al₀.₇Ti₀.₃O₁.₆₅", "formula": "Al30Ti13O71", "method": "Quenched from the melt with the learned potential PET-MAD, which also gave the vibrations, and relaxed with its cell in r²SCAN (our DFT code). The gap with vibrations is from one snapshot, so its difference from the gap at rest is noisy. A gap is at Γ. It passes over one filled level for every 20 anions, and up to as many empty ones that are spread over fewer than ten atoms. The optical permittivity is from r²SCAN in VASP.", "check_against_measurements": {"summary": "This method failed its check, against internal photoemission from one group on 12 channels and photoemission from seven groups on silicon. Between channels, a change in the insulator's conduction edge over the channel's valence edge was 0.68 eV off (root mean square), where 0.5 was allowed and predicting no change gives 0.70. A change of insulator was 0.69 eV off for electrons, against 0.64, and 0.87 for holes, against 0.92. Without silica, both were about twice as far off as predicting no change. Against internal photoemission, the conduction edges of insulators other than silica lay 0.5 eV too low on silicon, on average, and 0.5 eV too high on germanium. Barriers for holes were 0.7 eV too high on average, and Al₂O₃'s and HfO₂'s on silicon 0.9 to 2.3 eV too high. Nine of the alloy channels weren't compared, SiGe among them. The channel's gap, which the barrier for electrons subtracts, is unchecked, as are the density, the permittivity and the bonds.", "properties": {}}, "caveats": ["By our own rule, a cell is partly crystallised if its cations' strongest Bragg peak is over half a perfect crystal's. Glassy ones have 0.15 to 0.4 of it, and some lie between.", "The hybrid's gaps of these glasses can miss those of real films by about 2 eV either way. Silica's is 9.9 eV against a measured 8.9 (Afanas'ev and Stesmans, 2000)."], "quench_ps": 14.1, "partly_crystallised": false, "density_g_cm3": 3.136, "optical_permittivity_zz": 3.338, "gap_ev": {"r2scan": 3.48, "hse06": 4.801, "dielectric_dependent_pbe0": 6.091, "dielectric_dependent_pbe0_with_vibrations": 6.02}, "cations": {"Al": {"anions_around": 4.567, "median_bond_angstrom": 1.807}, "Ti": {"anions_around": 5.385, "median_bond_angstrom": 1.944}}, "largest_force_left_ev_angstrom": 0.042, "structure_from_learned_potential": {"lattice_angstrom": [[11.114, 0.0, 0.0], [0.0, 11.114, 0.0], [0.0, 0.0, 11.114]], "sites_fractional": [["Al", 0.8162, 0.5365, 0.2026], ["O", 0.1042, 0.3097, 0.6554], ["O", 0.9429, 0.4538, 0.1574], ["O", 0.3891, 0.2942, 0.9876], ["O", 0.0484, 0.593, 0.3582], ["O", 0.6782, 0.8731, 0.6086], ["Al", 0.2086, 0.6267, 0.3083], ["Al", 0.9164, 0.6219, 0.4471], ["O", 0.9835, 0.2112, 0.8201], ["Ti", 0.0481, 0.4356, 0.2897], ["O", 0.0281, 0.4636, 0.7915], ["O", 0.6063, 0.3486, 0.9855], ["Ti", 0.3519, 0.8244, 0.4756], ["Ti", 0.8588, 0.8209, 0.5995], ["O", 0.5186, 0.7997, 0.453], ["O", 0.5196, 0.4638, 0.785], ["O", 0.6495, 0.1198, 0.5908], ["Ti", 0.5819, 0.9708, 0.5144], ["O", 0.7304, 0.2732, 0.777], ["O", 0.3981, 0.1684, 0.4058], ["Al", 0.5668, 0.7196, 0.9575], ["Al", 0.106, 0.3176, 0.8294], ["O", 0.9055, 0.5307, 0.5867], ["O", 0.7356, 0.0066, 0.1239], ["Al", 0.0274, 0.1295, 0.2929], ["Al", 0.5796, 0.4634, 0.0874], ["O", 0.514, 0.3781, 0.3476], ["O", 0.867, 0.3621, 0.9605], ["O", 0.0992, 0.0001, 0.7646], ["O", 0.1653, 0.7507, 0.2132], ["O", 0.7251, 0.247, 0.3655], ["O", 0.689, 0.4447, 0.1978], ["O", 0.419, 0.975, 0.541], ["O", 0.1139, 0.1334, 0.4266], ["Al", 0.1821, 0.9055, 0.2275], ["Al", 0.758, 0.5001, 0.628], ["O", 0.6471, 0.611, 0.6031], ["O", 0.0408, 0.3782, 0.4543], ["O", 0.8255, 0.7852, 0.7577], ["Al", 0.2379, 0.0892, 0.7701], ["Al", 0.6368, 0.6901, 0.4617], ["O", 0.6919, 0.8259, 0.9611], ["Ti", 0.2872, 0.0798, 0.4681], ["O", 0.2694, 0.9329, 0.367], ["O", 0.1404, 0.722, 0.7737], ["O", 0.6207, 0.5865, 0.0041], ["Al", 0.5325, 0.2044, 0.0147], ["Al", 0.4458, 0.526, 0.3009], ["O", 0.3172, 0.4997, 0.4001], ["O", 0.3654, 0.6622, 0.2452], ["Al", 0.8366, 0.2054, 0.9047], ["Al", 0.6718, 0.4206, 0.3652], ["Al", 0.7509, 0.2315, 0.5246], ["Ti", 0.3144, 0.4973, 0.5607], ["O", 0.3036, 0.9577, 0.8473], ["Al", 0.6502, 0.9889, 0.9855], ["O", 0.4017, 0.6225, 0.6152], ["O", 0.5604, 0.7264, 0.7976], ["Al", 0.194, 0.8703, 0.7656], ["Al", 0.6746, 0.8389, 0.7707], ["Al", 0.148, 0.7117, 0.5883], ["O", 0.2237, 0.6543, 0.9991], ["Al", 0.8964, 0.4917, 0.8762], ["O", 0.7634, 0.502, 0.7891], ["O", 0.0413, 0.2702, 0.2268], ["O", 0.2824, 0.9067, 0.1059], ["O", 0.5627, 0.1926, 0.1816], ["O", 0.8209, 0.0585, 0.8019], ["O", 0.6799, 0.1441, 0.9488], ["O", 0.793, 0.7317, 0.4579], ["O", 0.1609, 0.5517, 0.6047], ["O", 0.259, 0.4686, 0.8421], ["O", 0.4947, 0.0378, 0.0156], ["O", 0.2424, 0.2304, 0.8283], ["O", 0.2453, 0.8402, 0.6185], ["O", 0.3586, 0.3634, 0.64], ["Al", 0.0501, 0.239, 0.5261], ["O", 0.6033, 0.9735, 0.817], ["Ti", 0.6298, 0.1344, 0.766], ["Ti", 0.1421, 0.5937, 0.8819], ["Ti", 0.8568, 0.7522, 0.0036], ["O", 0.3106, 0.2592, 0.2052], ["O", 0.8739, 0.0868, 0.2758], ["O", 0.5877, 0.5791, 0.3642], ["Ti", 0.3718, 0.3481, 0.8046], ["O", 0.1866, 0.4818, 0.2138], ["O", 0.8233, 0.6813, 0.1414], ["O", 0.9307, 0.8858, 0.036], ["O", 0.9021, 0.1949, 0.5736], ["O", 0.0651, 0.0061, 0.2027], ["O", 0.8256, 0.5155, 0.3604], ["O", 0.7053, 0.384, 0.5372], ["Al", 0.3808, 0.9355, 0.9883], ["Al", 0.9792, 0.3113, 0.0768], ["O", 0.2356, 0.7096, 0.4485], ["O", 0.6354, 0.0093, 0.367], ["Ti", 0.9478, 0.0799, 0.7138], ["O", 0.4348, 0.7832, 0.011], ["Al", 0.4507, 0.2512, 0.2839], ["O", 0.4312, 0.4646, 0.1454], ["Al", 0.3049, 0.7372, 0.1146], ["Al", 0.5267, 0.6025, 0.7069], ["Ti", 0.2843, 0.3667, 0.0964], ["Al", 0.652, 0.3977, 0.8447], ["O", 0.1201, 0.3467, 0.999], ["O", 0.9168, 0.1598, 0.0437], ["O", 0.9984, 0.7364, 0.5474], ["O", 0.2573, 0.1146, 0.6189], ["Al", 0.905, 0.0192, 0.1238], ["O", 0.4932, 0.2097, 0.7995], ["O", 0.959, 0.6256, 0.937], ["Ti", 0.7024, 0.1119, 0.2609], ["Al", 0.0398, 0.4511, 0.6173], ["O", 0.9232, 0.9639, 0.5917]]}, "structure_after_r2scan": {"lattice_angstrom": [[10.946, 0.164, -0.28], [0.164, 11.168, 0.225], [-0.28, 0.225, 11.137]], "sites_fractional": [["Al", 0.8091, 0.536, 0.1949], ["O", 0.0958, 0.3029, 0.663], ["O", 0.9363, 0.4523, 0.1529], ["O", 0.3843, 0.2836, 0.9998], ["O", 0.0431, 0.5954, 0.3525], ["O", 0.6725, 0.8786, 0.6092], ["Al", 0.2033, 0.6286, 0.3061], ["Al", 0.9105, 0.624, 0.4416], ["O", 0.9772, 0.2078, 0.8267], ["Ti", 0.0468, 0.438, 0.2896], ["O", 0.0324, 0.4611, 0.7947], ["O", 0.5978, 0.3454, 0.984], ["Ti", 0.3547, 0.8134, 0.484], ["Ti", 0.8508, 0.8168, 0.6026], ["O", 0.5135, 0.8006, 0.4394], ["O", 0.5215, 0.4693, 0.7812], ["O", 0.6456, 0.1251, 0.5901], ["Ti", 0.578, 0.9834, 0.5113], ["O", 0.7225, 0.2779, 0.779], ["O", 0.4322, 0.1342, 0.4092], ["Al", 0.5689, 0.7181, 0.955], ["Al", 0.0991, 0.3087, 0.8362], ["O", 0.9035, 0.5274, 0.5818], ["O", 0.7415, 0.0013, 0.1273], ["Al", 0.0356, 0.1272, 0.2972], ["Al", 0.5696, 0.4587, 0.0818], ["O", 0.5132, 0.369, 0.346], ["O", 0.86, 0.364, 0.9572], ["O", 0.1088, 0.0178, 0.7505], ["O", 0.1619, 0.757, 0.2094], ["O", 0.7276, 0.2421, 0.3629], ["O", 0.6833, 0.443, 0.1955], ["O", 0.42, 0.956, 0.5584], ["O", 0.1217, 0.1308, 0.4356], ["Al", 0.1909, 0.9069, 0.2279], ["Al", 0.7567, 0.4958, 0.6238], ["O", 0.6434, 0.6103, 0.5971], ["O", 0.0502, 0.3809, 0.4569], ["O", 0.8238, 0.7826, 0.7644], ["Al", 0.2526, 0.0992, 0.7669], ["Al", 0.6289, 0.6866, 0.4507], ["O", 0.6924, 0.8253, 0.9598], ["Ti", 0.3012, 0.0721, 0.4754], ["O", 0.274, 0.93, 0.3704], ["O", 0.1385, 0.7329, 0.7702], ["O", 0.619, 0.5766, 0.9936], ["Al", 0.5325, 0.1993, 0.0171], ["Al", 0.4397, 0.5164, 0.297], ["O", 0.3154, 0.4968, 0.3995], ["O", 0.361, 0.6562, 0.2451], ["Al", 0.8341, 0.2033, 0.905], ["Al", 0.6717, 0.4196, 0.3611], ["Al", 0.7486, 0.2292, 0.5214], ["Ti", 0.3105, 0.5193, 0.5557], ["O", 0.3093, 0.9582, 0.8446], ["Al", 0.6533, 0.9867, 0.9865], ["O", 0.4014, 0.6455, 0.6095], ["O", 0.5604, 0.7315, 0.7946], ["Al", 0.1956, 0.8794, 0.7573], ["Al", 0.6719, 0.8449, 0.7717], ["Al", 0.1416, 0.7185, 0.5877], ["O", 0.2209, 0.6632, 0.9984], ["Al", 0.9014, 0.4934, 0.8753], ["O", 0.7653, 0.5048, 0.7838], ["O", 0.0397, 0.2706, 0.2339], ["O", 0.288, 0.9069, 0.107], ["O", 0.5655, 0.1857, 0.1829], ["O", 0.8191, 0.0598, 0.8039], ["O", 0.6788, 0.1422, 0.9482], ["O", 0.7825, 0.7324, 0.4533], ["O", 0.1571, 0.5578, 0.6129], ["O", 0.2673, 0.477, 0.8588], ["O", 0.4979, 0.0339, 0.0168], ["O", 0.2449, 0.2356, 0.8305], ["O", 0.2323, 0.8488, 0.6101], ["O", 0.3458, 0.3848, 0.6456], ["Al", 0.0551, 0.2389, 0.5276], ["O", 0.6014, 0.9796, 0.8147], ["Ti", 0.6236, 0.1411, 0.7656], ["Ti", 0.143, 0.601, 0.8802], ["Ti", 0.8652, 0.7554, 0.9958], ["O", 0.3107, 0.2569, 0.2197], ["O", 0.8831, 0.0797, 0.282], ["O", 0.5824, 0.5718, 0.3607], ["Ti", 0.3721, 0.3585, 0.8086], ["O", 0.1801, 0.4831, 0.2123], ["O", 0.8228, 0.679, 0.1277], ["O", 0.9345, 0.8875, 0.0361], ["O", 0.9043, 0.191, 0.5705], ["O", 0.0736, 0.0124, 0.2016], ["O", 0.824, 0.5169, 0.3535], ["O", 0.7074, 0.3825, 0.5309], ["Al", 0.3844, 0.9331, 0.9905], ["Al", 0.9748, 0.3095, 0.0814], ["O", 0.2307, 0.7031, 0.4516], ["O", 0.6507, 0.0017, 0.3706], ["Ti", 0.9435, 0.0831, 0.7139], ["O", 0.438, 0.7793, 0.0131], ["Al", 0.4594, 0.2376, 0.29], ["O", 0.423, 0.464, 0.1398], ["Al", 0.3036, 0.7385, 0.1143], ["Al", 0.5307, 0.6103, 0.7045], ["Ti", 0.2811, 0.3592, 0.0983], ["Al", 0.6591, 0.4055, 0.8535], ["O", 0.1163, 0.3368, 0.0042], ["O", 0.9137, 0.1608, 0.0501], ["O", 0.9889, 0.7365, 0.5412], ["O", 0.2853, 0.1282, 0.6188], ["Al", 0.9105, 0.0163, 0.128], ["O", 0.4835, 0.2124, 0.8], ["O", 0.9663, 0.6243, 0.9338], ["Ti", 0.7116, 0.1049, 0.2637], ["Al", 0.0435, 0.4499, 0.6194], ["O", 0.916, 0.9568, 0.6054]]}, "run_times": ["r²SCAN and HSE06 on the channel's crystal in our DFT code (8 atoms): 44 s on 16 vCPUs (Intel Xeon).", "melt, quench and vibrations of the glass with PET-MAD, 6 runs (114 atoms): 2,612 to 3,048 s each on 4 vCPUs (AMD EPYC).", "r²SCAN relaxation of the glass in our DFT code, 6 runs (114 atoms): 104 to 600 s each on 16 vCPUs (AMD EPYC, Intel Xeon).", "levels of the glass in our DFT code, once with HSE06 and twice with dielectric-dependent PBE0, 6 runs (114 atoms): 201 to 953 s each on 16 vCPUs (AMD EPYC).", "melt and quench of the insulator on the channel with PET-MAD, 10 runs (247 atoms): 846 to 2,100 s each on 16 vCPUs (AMD EPYC, Intel Xeon).", "r²SCAN relaxation of the stack in our DFT code, 10 runs (247 atoms): 188 to 564 s each on 16 vCPUs (AMD EPYC, Intel Xeon)."]}